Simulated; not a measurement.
{"material": "amorphous PTaO₅ on monolayer WSe₂", "family": "amorphous insulators on monolayer channels", "design": {"channel": "WSe2", "host": "P", "guest": "Ta", "share": 0.5, "nitrogen": 0}, "what": "one periodic stack of amorphous PTaO₅ and monolayer WSe₂, with two interfaces", "formula": "Ta18W12H8O94P18Se24", "method": "A stack is periodic, with one perfect trigonal prismatic sheet of 12 formula units between the two faces of a film of the insulator. The film was melted and quenched alone by the learned potential PET-MAD, with every mass set to 25 u, and four hydrogens on each face, which extra anions balance (two H₂O in an oxide). Restraints kept it within 21 Å, the anions apart, and each hydrogen on an anion near its face. That potential, with D3's dispersion, laid the sheet on the film and set the stack's height. Then r²SCAN+rVV10 relaxed its atoms for up to about eight steps at Γ, and r²SCAN at one other k-point lined up the sheet and the film's middle by the potentials at their atoms. The insulator's edges are medians over 6 cells of the glass alone, which PET-MAD quenched and r²SCAN relaxed. They are from PBE0 with 1/ε∞ of exact exchange, in one snapshot of PET-MAD's zero-point and 300 K vibrations. The sheet is cut from the 2H crystal, as r²SCAN+rVV10 relaxes that. Its edges are the free sheet's in HSE06, each moved as spin–orbit coupling moves r²SCAN's. The code is our DFT code, but for the crystal, the spin–orbit shifts and the glass's ε∞, which are VASP's.", "check_against_measurements": {"summary": "This method failed its check, against 20 barriers for holes by photoemission on MoS₂ and WS₂ of one or more layers. A change of insulator was 1.31 eV off (root mean square), where 0.5 was allowed and predicting no change gives 1.28. The values were 1.0 eV off, and the worst, one each of TiO₂ and ZnO, 2.5 eV. Three changes of channel on silica were 0.95 eV off, against 0.57. Six conduction edges by internal photoemission were from 0.4 eV too low to 1.4 eV too high. These figures are from before hydrogen was tethered to the anions in the melt. The channel's gap, which the barrier for electrons subtracts, is unchecked, as are the density, the permittivity and the bonds.", "properties": {}}, "caveats": ["The barriers rest on the dipoles of the film's faces, which the potential and the assumed amount of hydrogen set, and the standard errors leave that out. The potential feels no long-range field, and nothing keeps a film unpolarised. So a stack's barriers are for the film's middle, between faces whose own can differ by 2 eV. An insulator that is grown on a sheet may meet it quite differently, and its screening of the sheet's gap isn't included.", "A stack has a gap if r²SCAN gives it over 0.3 eV at its one k-point. The others are averaged in, and the mean is unsound if they are the majority.", "By our own rule, a cell is partly crystallised if its cations' strongest Bragg peak is over half a perfect crystal's. Glassy ones have 0.15 to 0.4 of it, and some lie between.", "The hybrid's gaps of these glasses can miss those of real films by about 2 eV either way. Silica's is 9.9 eV against a measured 8.9 (Afanas'ev and Stesmans, 2000).", "The quick quench leaves defects in some films, such as molecules of water, or silicon with under four anions."], "this_stack": {"electron_barrier_ev": -0.378, "hole_barrier_ev": 5.013, "r2scan_gap_at_one_k_point_ev": 0.621}, "mean_of_all_stacks": {"electron_barrier_ev": 0.126, "hole_barrier_ev": 4.515, "percent_with_a_gap": 87.5}, "partly_crystallised": false, "strongest_bragg_peak_of_the_cations": 0.271, "closest_pair_across_without_hydrogen": {"atoms": "Se–O", "angstrom": 3.03}, "hydrogens_on_no_anion": 0, "quench_ps": 14.7, "structure_from_learned_potential": {"lattice_angstrom": [[11.424, 0.0, 0.0], [-5.712, 9.894, 0.0], [0.0, 0.0, 26.367]], "sites_fractional": [["W", 0.1709, 0.6655, 0.0647], ["Se", 0.8376, 0.3321, 0.0013], ["Se", 0.8366, 0.3311, 0.1269], ["W", 0.3369, 0.9979, 0.0644], ["Se", 0.0045, 0.6654, 0.0017], ["Se", 0.004, 0.6647, 0.1281], ["W", 0.17, 0.1649, 0.0646], ["Se", 0.8373, 0.8293, 0.0024], ["Se", 0.8369, 0.8318, 0.1281], ["W", 0.336, 0.497, 0.0651], ["Se", 0.004, 0.1646, 0.001], ["Se", 0.003, 0.1645, 0.1275], ["W", 0.503, 0.8304, 0.0643], ["Se", 0.1708, 0.4988, 0.0016], ["Se", 0.1694, 0.4981, 0.1279], ["W", 0.503, 0.3315, 0.0644], ["Se", 0.17, 0.9977, 0.0016], ["Se", 0.1712, 0.9987, 0.1278], ["W", 0.67, 0.6642, 0.0651], ["Se", 0.3364, 0.3314, 0.0014], ["Se", 0.3368, 0.3309, 0.128], ["W", 0.8381, 0.9977, 0.0641], ["Se", 0.5026, 0.6625, 0.0023], ["Se", 0.503, 0.665, 0.1281], ["W", 0.6702, 0.1647, 0.0639], ["Se", 0.337, 0.8311, 0.0013], ["Se", 0.3381, 0.8323, 0.1278], ["W", 0.8373, 0.4989, 0.0646], ["Se", 0.5034, 0.1647, 0.0011], ["Se", 0.5041, 0.1652, 0.1269], ["W", 0.0041, 0.8313, 0.0652], ["Se", 0.6705, 0.4985, 0.0016], ["Se", 0.6701, 0.4978, 0.1275], ["W", 0.0041, 0.3313, 0.0643], ["Se", 0.6705, 0.9973, 0.0012], ["Se", 0.6708, 0.9974, 0.126], ["O", 0.8074, 0.9209, 0.4223], ["O", 0.185, 0.1607, 0.3262], ["O", 0.5485, 0.2022, 0.3181], ["O", 0.0441, 0.2954, 0.5434], ["O", 0.3961, 0.5173, 0.7358], ["P", 0.5958, 0.9094, 0.2982], ["Ta", 0.2696, 0.841, 0.3128], ["O", 0.477, 0.8689, 0.542], ["Ta", 0.9162, 0.1164, 0.5496], ["Ta", 0.7899, 0.5583, 0.6939], ["P", 0.5448, 0.4714, 0.3858], ["O", 0.6567, 0.3735, 0.2347], ["O", 0.7005, 0.1655, 0.766], ["O", 0.1728, 0.0981, 0.8329], ["O", 0.5829, 0.8191, 0.4595], ["O", 0.7838, 0.9434, 0.5159], ["O", 0.8545, 0.7137, 0.651], ["O", 0.7348, 0.968, 0.7197], ["P", 0.516, 0.8137, 0.8492], ["Ta", 0.6897, 0.2614, 0.2692], ["O", 0.4655, 0.5348, 0.4133], ["Ta", 0.1931, 0.9219, 0.4324], ["O", 0.5156, 0.1721, 0.7159], ["O", 0.5983, 0.2133, 0.5963], ["P", 0.0159, 0.5201, 0.5429], ["O", 0.0004, 0.389, 0.6922], ["Ta", 0.3225, 0.6315, 0.7558], ["O", 0.8564, 0.1913, 0.485], ["O", 0.4355, 0.3506, 0.3564], ["O", 0.5946, 0.8799, 0.2438], ["O", 0.1703, 0.8103, 0.3738], ["O", 0.8686, 0.4053, 0.5461], ["O", 0.9844, 0.6256, 0.7114], ["O", 0.2292, 0.9113, 0.8456], ["O", 0.2569, 0.3941, 0.5869], ["O", 0.0267, 0.8086, 0.4624], ["O", 0.8709, 0.1403, 0.8484], ["O", 0.8332, 0.7174, 0.7502], ["O", 0.3468, 0.6067, 0.518], ["O", 0.243, 0.7299, 0.7941], ["O", 0.7281, 0.2996, 0.4424], ["O", 0.1833, 0.7557, 0.6309], ["P", 0.6344, 0.2576, 0.761], ["O", 0.7616, 0.8804, 0.6301], ["O", 0.8707, 0.4852, 0.638], ["Ta", 0.3692, 0.1673, 0.3294], ["O", 0.0565, 0.0825, 0.5127], ["O", 0.4108, 0.4007, 0.6597], ["O", 0.1558, 0.4354, 0.7674], ["O", 0.5691, 0.2677, 0.8067], ["O", 0.2236, 0.4306, 0.438], ["O", 0.2937, 0.1573, 0.6863], ["O", 0.7057, 0.0657, 0.3106], ["O", 0.8086, 0.5386, 0.4631], ["O", 0.2587, 0.0643, 0.4895], ["Ta", 0.0651, 0.5724, 0.6623], ["P", 0.21, 0.1467, 0.5182], ["O", 0.738, 0.3847, 0.7332], ["O", 0.0905, 0.5213, 0.5918], ["O", 0.62, 0.3491, 0.5167], ["O", 0.6104, 0.5283, 0.7229], ["O", 0.7612, 0.5765, 0.5581], ["O", 0.3583, 0.9812, 0.5922], ["O", 0.4124, 0.8642, 0.8619], ["Ta", 0.612, 0.8476, 0.6733], ["O", 0.8257, 0.913, 0.8942], ["O", 0.6277, 0.9248, 0.8171], ["P", 0.6847, 0.4009, 0.4658], ["P", 0.7276, 0.8508, 0.4703], ["O", 0.9599, 0.2048, 0.7526], ["O", 0.8701, 0.3568, 0.293], ["O", 0.3016, 0.8534, 0.4646], ["Ta", 0.8025, 0.0253, 0.3656], ["O", 0.8777, 0.9382, 0.7909], ["O", 0.5681, 0.3902, 0.4319], ["Ta", 0.5696, 0.0432, 0.576], ["O", 0.2567, 0.1647, 0.5749], ["O", 0.9302, 0.9812, 0.3281], ["O", 0.9956, 0.1666, 0.3806], ["O", 0.7369, 0.725, 0.4796], ["Ta", 0.8859, 0.7052, 0.5122], ["O", 0.9325, 0.8437, 0.5604], ["Ta", 0.2372, 0.2668, 0.6316], ["P", 0.1903, 0.9944, 0.8085], ["O", 0.5483, 0.9433, 0.6384], ["P", 0.7258, 0.166, 0.4622], ["P", 0.3596, 0.091, 0.7126], ["O", 0.5408, 0.6511, 0.6612], ["O", 0.0895, 0.0101, 0.401], ["O", 0.2741, 0.2932, 0.4981], ["O", 0.1704, 0.6902, 0.8881], ["O", 0.3411, 0.0745, 0.3889], ["O", 0.456, 0.8803, 0.3188], ["O", 0.6494, 0.4505, 0.643], ["O", 0.9729, 0.9438, 0.7048], ["P", 0.9274, 0.867, 0.7549], ["O", 0.6695, 0.5673, 0.3607], ["P", 0.0597, 0.082, 0.3588], ["O", 0.1331, 0.9395, 0.6295], ["Ta", 0.7178, 0.4065, 0.587], ["O", 0.5776, 0.8027, 0.899], ["O", 0.7079, 0.0907, 0.4115], ["O", 0.3113, 0.0481, 0.7685], ["P", 0.252, 0.7836, 0.8484], ["P", 0.3248, 0.5313, 0.3975], ["O", 0.759, 0.1035, 0.581], ["O", 0.3196, 0.9538, 0.6859], ["O", 0.3504, 0.6708, 0.416], ["O", 0.2892, 0.4991, 0.3443], ["P", 0.4932, 0.5231, 0.6943], ["O", 0.1749, 0.7131, 0.2699], ["O", 0.6533, 0.8503, 0.3382], ["Ta", 0.2106, 0.4231, 0.5116], ["O", 0.6076, 0.0972, 0.4988], ["O", 0.2296, 0.6152, 0.6958], ["O", 0.4363, 0.6784, 0.8228], ["O", 0.2899, 0.0035, 0.2869], ["O", 0.4738, 0.7794, 0.7271], ["P", 0.0691, 0.3335, 0.7266], ["O", 0.398, 0.2875, 0.2575], ["O", 0.064, 0.8805, 0.7795], ["O", 0.0204, 0.6557, 0.538], ["O", 0.0901, 0.5048, 0.4974], ["Ta", 0.4033, 0.7705, 0.4826], ["Ta", 0.9352, 0.894, 0.6298], ["O", 0.0116, 0.1028, 0.6108], ["P", 0.2467, 0.9074, 0.6298], ["Ta", 0.7912, 0.0666, 0.7822], ["O", 0.1491, 0.2919, 0.6909], ["O", 0.6526, 0.1315, 0.2181], ["H", 0.6401, 0.0405, 0.2229], ["H", 0.375, 0.3567, 0.2646], ["H", 0.4941, 0.3343, 0.2457], ["H", 0.9423, 0.4493, 0.2918], ["H", 0.6856, 0.8479, 0.8979], ["H", 0.8528, 0.0079, 0.8871], ["H", 0.9647, 0.2099, 0.85], ["H", 0.8495, 0.887, 0.8624]]}, "structure_after_r2scan": {"lattice_angstrom": [[11.424, 0.0, 0.0], [-5.712, 9.894, 0.0], [0.0, 0.0, 26.367]], "sites_fractional": [["W", 0.1525, 0.6345, 0.0651], ["Se", 0.8192, 0.3016, 0.0017], ["Se", 0.8191, 0.3006, 0.1284], ["W", 0.3194, 0.9677, 0.0647], ["Se", 0.9859, 0.6341, 0.0018], ["Se", 0.9861, 0.6339, 0.1288], ["W", 0.1525, 0.1339, 0.0648], ["Se", 0.8192, 0.7985, 0.0023], ["Se", 0.8189, 0.8005, 0.1286], ["W", 0.3186, 0.4673, 0.065], ["Se", 0.9862, 0.1346, 0.0014], ["Se", 0.9859, 0.1339, 0.1281], ["W", 0.4854, 0.8, 0.0646], ["Se", 0.1522, 0.4679, 0.0016], ["Se", 0.1521, 0.4675, 0.1284], ["W", 0.4856, 0.3011, 0.0645], ["Se", 0.1518, 0.9666, 0.0015], ["Se", 0.1531, 0.9677, 0.1283], ["W", 0.6517, 0.6338, 0.0651], ["Se", 0.3186, 0.3009, 0.0014], ["Se", 0.319, 0.3007, 0.128], ["W", 0.8202, 0.967, 0.0646], ["Se", 0.4849, 0.6327, 0.0017], ["Se", 0.4851, 0.6341, 0.1285], ["W", 0.6523, 0.1349, 0.0649], ["Se", 0.3191, 0.8007, 0.0015], ["Se", 0.32, 0.8016, 0.1283], ["W", 0.8193, 0.468, 0.0652], ["Se", 0.4858, 0.1344, 0.0012], ["Se", 0.4851, 0.1351, 0.1277], ["W", 0.986, 0.8001, 0.0654], ["Se", 0.653, 0.4681, 0.0015], ["Se", 0.6517, 0.4679, 0.128], ["W", 0.9858, 0.3009, 0.0649], ["Se", 0.6531, 0.9685, 0.0018], ["Se", 0.6532, 0.9667, 0.1269], ["O", 0.8222, 0.943, 0.4254], ["O", 0.1915, 0.1635, 0.324], ["O", 0.5558, 0.2017, 0.319], ["O", 0.049, 0.3082, 0.5438], ["O", 0.4023, 0.5313, 0.7352], ["P", 0.5949, 0.8922, 0.303], ["Ta", 0.2749, 0.8387, 0.3154], ["O", 0.4906, 0.8819, 0.5426], ["Ta", 0.9219, 0.1292, 0.5501], ["Ta", 0.7939, 0.5686, 0.6942], ["P", 0.5482, 0.4789, 0.3834], ["O", 0.6598, 0.3521, 0.2325], ["O", 0.7067, 0.1762, 0.7657], ["O", 0.1803, 0.1132, 0.8311], ["O", 0.5914, 0.8346, 0.4589], ["O", 0.787, 0.9545, 0.5182], ["O", 0.8582, 0.726, 0.6513], ["O", 0.7385, 0.9769, 0.7209], ["P", 0.5184, 0.8214, 0.8494], ["Ta", 0.6865, 0.2356, 0.2666], ["O", 0.4664, 0.5375, 0.4132], ["Ta", 0.2039, 0.9384, 0.4316], ["O", 0.5231, 0.1825, 0.7149], ["O", 0.5998, 0.2262, 0.5945], ["P", 0.0196, 0.5317, 0.5427], ["O", 0.0029, 0.3979, 0.6914], ["Ta", 0.3252, 0.6425, 0.7554], ["O", 0.8644, 0.2012, 0.4846], ["O", 0.4416, 0.3576, 0.3539], ["O", 0.59, 0.8459, 0.251], ["O", 0.1781, 0.8183, 0.3772], ["O", 0.8724, 0.4165, 0.5461], ["O", 0.9892, 0.6361, 0.7114], ["O", 0.2386, 0.926, 0.8441], ["O", 0.2593, 0.4057, 0.5877], ["O", 0.0361, 0.8268, 0.4647], ["O", 0.8743, 0.1562, 0.8483], ["O", 0.8389, 0.7304, 0.75], ["O", 0.3504, 0.621, 0.5191], ["O", 0.2499, 0.7457, 0.7917], ["O", 0.7424, 0.317, 0.4431], ["O", 0.1841, 0.7667, 0.6307], ["P", 0.6401, 0.267, 0.7608], ["O", 0.7694, 0.8986, 0.6294], ["O", 0.8732, 0.496, 0.6381], ["Ta", 0.379, 0.1724, 0.3267], ["O", 0.0627, 0.0957, 0.5133], ["O", 0.4167, 0.4158, 0.6591], ["O", 0.1593, 0.4478, 0.7665], ["O", 0.5719, 0.2751, 0.806], ["O", 0.227, 0.442, 0.4391], ["O", 0.3034, 0.1724, 0.6855], ["O", 0.7047, 0.0534, 0.3098], ["O", 0.8149, 0.554, 0.4624], ["O", 0.2671, 0.0807, 0.4896], ["Ta", 0.069, 0.5825, 0.662], ["P", 0.2166, 0.1608, 0.5184], ["O", 0.7437, 0.3962, 0.7337], ["O", 0.0953, 0.5326, 0.5912], ["O", 0.6257, 0.3635, 0.5154], ["O", 0.6154, 0.5388, 0.7228], ["O", 0.7663, 0.5898, 0.558], ["O", 0.3614, 0.9892, 0.5908], ["O", 0.4142, 0.8707, 0.8619], ["Ta", 0.6174, 0.8635, 0.6736], ["O", 0.8252, 0.9168, 0.8972], ["O", 0.6313, 0.9346, 0.8177], ["P", 0.692, 0.4146, 0.4646], ["P", 0.7354, 0.8667, 0.4711], ["O", 0.9641, 0.2145, 0.7522], ["O", 0.8697, 0.3194, 0.2887], ["O", 0.3124, 0.8701, 0.4661], ["Ta", 0.811, 0.0343, 0.3651], ["O", 0.8841, 0.9508, 0.7918], ["O", 0.5768, 0.3988, 0.4291], ["Ta", 0.5765, 0.0575, 0.5752], ["O", 0.264, 0.1783, 0.5751], ["O", 0.9355, 0.9854, 0.3285], ["O", 0.0054, 0.1767, 0.3781], ["O", 0.7432, 0.7397, 0.4798], ["Ta", 0.8929, 0.7199, 0.5111], ["O", 0.9369, 0.8565, 0.5606], ["Ta", 0.2412, 0.2775, 0.6318], ["P", 0.1971, 0.0079, 0.8081], ["O", 0.559, 0.9649, 0.6389], ["P", 0.7354, 0.1799, 0.461], ["P", 0.3671, 0.1035, 0.7118], ["O", 0.5537, 0.6674, 0.6619], ["O", 0.0958, 0.0196, 0.4008], ["O", 0.2802, 0.308, 0.499], ["O", 0.1661, 0.6967, 0.884], ["O", 0.3482, 0.0872, 0.3898], ["O", 0.4591, 0.8727, 0.3241], ["O", 0.6534, 0.4624, 0.6429], ["O", 0.9773, 0.9567, 0.705], ["P", 0.9335, 0.8799, 0.7553], ["O", 0.6725, 0.5804, 0.3599], ["P", 0.0672, 0.0895, 0.3572], ["O", 0.1385, 0.9534, 0.6291], ["Ta", 0.7222, 0.4206, 0.5862], ["O", 0.5768, 0.8022, 0.898], ["O", 0.7187, 0.1086, 0.4096], ["O", 0.3166, 0.0599, 0.7671], ["P", 0.2549, 0.7942, 0.847], ["P", 0.3291, 0.5406, 0.3984], ["O", 0.7662, 0.1206, 0.5807], ["O", 0.3252, 0.9663, 0.6846], ["O", 0.3582, 0.6812, 0.4178], ["O", 0.2893, 0.5105, 0.3456], ["P", 0.4996, 0.5369, 0.6939], ["O", 0.1769, 0.71, 0.2741], ["O", 0.6601, 0.8501, 0.3465], ["Ta", 0.2153, 0.4369, 0.5124], ["O", 0.6161, 0.1111, 0.4975], ["O", 0.233, 0.6241, 0.6942], ["O", 0.4396, 0.6897, 0.8201], ["O", 0.2969, 0.0021, 0.2896], ["O", 0.4736, 0.7909, 0.7244], ["P", 0.0721, 0.3434, 0.7264], ["O", 0.4137, 0.2755, 0.2541], ["O", 0.0698, 0.8929, 0.7794], ["O", 0.0238, 0.6672, 0.5384], ["O", 0.0934, 0.5168, 0.4971], ["Ta", 0.4113, 0.785, 0.4829], ["Ta", 0.9386, 0.9057, 0.6298], ["O", 0.0212, 0.119, 0.6115], ["P", 0.2506, 0.9188, 0.6291], ["Ta", 0.7968, 0.0771, 0.7845], ["O", 0.1546, 0.3032, 0.6914], ["O", 0.6088, 0.0871, 0.2223], ["H", 0.6124, 0.0033, 0.2219], ["H", 0.3708, 0.3258, 0.2431], ["H", 0.5105, 0.3205, 0.2406], ["H", 0.9423, 0.4112, 0.2845], ["H", 0.6852, 0.85, 0.8991], ["H", 0.8537, 0.012, 0.9009], ["H", 0.9647, 0.226, 0.8571], ["H", 0.857, 0.9114, 0.8635]]}, "definitions": "The barrier for holes is the channel's valence edge less the insulator's, and that for electrons is the insulator's conduction edge less the channel's. By our own rule, the glass's valence edge passes over one filled level for every 20 anions, which in oxides usually puts it 0.2 to 0.7 eV under the highest, and with nitrogen can put it further. Its conduction edge passes over up to as many empty levels that are spread over fewer than ten atoms.", "run_times": ["r²SCAN and HSE06 on the channel in our DFT code, 2 runs (3 to 12 atoms): 24 to 45 s each on 16 vCPUs (AMD EPYC, Intel Xeon).", "melt, quench and vibrations of the glass with PET-MAD, 6 runs (105 atoms): 805 to 1,474 s each on 4 vCPUs (AMD EPYC, Intel Xeon).", "r²SCAN relaxation of the glass in our DFT code, 6 runs (105 atoms): 225 to 546 s each on 16 vCPUs (AMD EPYC, Intel Xeon).", "levels of the glass in our DFT code, once with HSE06 and twice with dielectric-dependent PBE0, 6 runs (105 atoms): 241 to 330 s each on 16 vCPUs (AMD EPYC).", "melt and quench of the film with PET-MAD, 16 runs (138 atoms): 1,509 to 2,746 s each on 4 vCPUs (AMD EPYC).", "relaxation of the sheet on the film with PET-MAD and D3, 16 runs (174 atoms): 357 to 805 s each on 4 vCPUs (AMD EPYC, Intel Xeon).", "r²SCAN+rVV10 relaxation of the stack in our DFT code, 16 runs (174 atoms): 94 to 498 s each on 16 vCPUs (AMD EPYC, Intel Xeon)."]}